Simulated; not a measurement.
{"formula": "NbIr", "space_group": "P4/mmm", "property": "relaxed structure and ground state", "method": {"name": "PBE+D3", "program": "dft", "in_general": "The crystal is relaxed with density functional theory in a plane-wave PAW code, using PBE+D3, with spin. That is PBE, a GGA functional, with the D3(BJ) correction for dispersion forces. DFT starts from a learned potential's guess (PET-MAD or PET-OMat) where that lies near the starting structure, and from the starting structure too where the guess goes far. A few collinear magnetic orders are tried wherever a moment survives, and the relaxation keeps the starting symmetry unless such an order lowers it. All this is at 0 K, for perfectly ordered crystals, without zero-point energy, spin–orbit coupling or a Hubbard U."}, "structure": {"cell": {"a": 2.842, "c": 3.86}, "sites": [["Nb", "1a", 0, 0, 0], ["Ir", "1d", 0.5, 0.5, 0.5]], "relaxed_in": "PBE+D3", "starting_structure": "a measured one from the Crystallography Open Database", "before_relaxation": {"space_group": "P4/mmm", "cell": {"a": 2.848, "c": 3.863}, "sites": [["Nb", "1a", 0, 0, 0], ["Ir", "1d", 0.5, 0.5, 0.5]]}}, "values": {"volume_Å3_per_atom": 15.59, "density_g_per_cm3": 15.18, "formation_energy_eV_per_atom": -0.542, "band_gap_eV": 0.0, "magnetic_order": "none"}, "measured": ["Measured at an unlisted temperature: a = 2.848 Å and c = 3.863 Å (Giessen and Grant, Acta Crystallographica, 1964; COD 2310164). The relaxed volume is 0.5% smaller."], "notes_on_the_results": {"notes": ["Relaxed NbIr: space group P4/mmm, 2 atoms in the primitive cell, 15.59 Å³ per atom, 15.18 g/cm³", "Neighbours: Nb has 8 Ir at 2.79 Å and 4 Nb at 2.84 Å [cuboctahedron]. Ir has 8 Nb at 2.79 Å and 4 Ir at 2.84 Å [cuboctahedron].", "Formation energy: −0.542 eV per atom, from bcc Nb (space group Im-3m) and fcc Ir (space group Fm-3m).", "Magnetism: no moments. No lower state came from starting with parallel or opposed spins.", "Band gap (PBE+D3): none, so it is a metal. The density of states at the Fermi level, averaged over about 0.1 eV, is 0.80 per eV per atom."]}, "run_times": {"this_calculation": ["PBE+D3 single point, 10 runs: from 4 s (2 atoms, 256 k-points, spin-polarised) to 7 s (4 atoms, 864 k-points, spin-polarised, light settings) on 4 vCPUs (Intel Xeon), summing to 53 s.", "PBE+D3 relaxation, 2 runs (2 atoms): 8 s (2,592 k-points, 6 steps) and 10 s (6,760 k-points, 4 steps) on 4 vCPUs (Intel Xeon).", "PBE+D3 single point with band energies (2 atoms, 1,372 k-points, bands at 531 k-points): 6 s on 4 vCPUs (Intel Xeon).", "s-dftd3, D3 dispersion energies at several volumes (2 atoms): 1 s on 4 vCPUs (Intel Xeon).", "Together these used 5.2 vCPU-minutes."]}}